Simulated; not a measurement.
{"formula": "BaSe", "space_group": "Fm-3m", "property": "point defect", "of": {"defect": "Y on Ba's site"}, "method": {"name": "HSE06 supercell at one k-point, with the atoms held where r²SCAN+rVV10 left them after a search in PBEsol, and corrected for its size", "program": "VASP 6.6.1, with our DFT code for the band gap and the permittivities, and pydefect 0.10.1 for the correction", "known_error": "Twenty donors' levels were 0.13 eV from measured ones on average, but the eight deeper than 0.1 eV were 0.3 off and the worst 1.2."}, "notes": ["Charges from +1 to −1 were calculated, in a supercell of 54 atoms whose images lie 14.0 Å apart. There, at one mean-value k-point, away from Γ, VASP relaxed nine defect structures with PBEsol, and then, with r²SCAN+rVV10, the best at each charge that the defect held. A relaxation stops, often at its first step in the second functional, once it is predicted to gain under 4 meV more in the first or 8 meV in the second, and that gain is counted. One that runs out of steps may have up to 50 meV left. The size correction (after Kumagai and Oba) uses a static permittivity of 11.9.", "Only the nearest neighbours are listed, so longer bonds may be left out.", "The remaining notes are on the crystal's structure and ground state.", "The gap in r²SCAN+rVV10 is typically 20 to 30% too narrow, by our tests."], "caution": "Some of these results are doubtful; see the notes after them.", "structure": {"cell": {"a": 6.609}, "sites": [["Ba", "4a", 0, 0, 0], ["Se", "4b", 0.5, 0.5, 0.5]], "relaxed_in": "r²SCAN+rVV10", "starting_structure": "a measured one from the Crystallography Open Database"}, "values": {"host_band_gap_eV": 2.81, "stable_charges": [1, 0], "transition_levels": [{"charges": "+1/0", "above_valence_band_eV": 2.77, "below_conduction_band_eV": 0.04, "kind": "shallow donor"}]}, "ground_state": {"method": "r²SCAN+rVV10", "program": "our DFT code", "energy_above_hull_meV_per_atom": 0, "magnetic_order": "none"}, "notes_on_the_results": {"notes": ["VASP then ran HSE06 on two of the defect's structures and on the perfect cell, with the atoms held. Those are the states that were stable in r²SCAN or might become so, and the hybrid hasn't tested any other charge. The valence-band top is the perfect cell's highest level, moved by r²SCAN's step from its k-point to the true top, and the gap of 2.8 eV is HSE06's by our DFT code.", "As the Fermi level rises through the gap, the defect's charge goes from +1 to 0. (+1/0) is shallow: no deeper state of its electron was found, and a hydrogen-like model with a calculated band mass of 0.4 free-electron masses binds it by roughly 0.038 eV. No negative state was found to be stable in the gap.", "Counting from the valence-band top, the study from r²SCAN+rVV10's energies, in the same gap, has (+1/0) shallow, about 0.038 eV from the conduction-band bottom by a hydrogen-like model.", "At a charge of +1, it has 6 Se at 2.98 Å, where Ba had 6 Se at 3.30 Å.", "In HSE06 some of the charge is in a band at a charge of 0, so that state is left out.", "At a charge of −1 the extra electrons spread widely from each of the search's usual starting structures that settled in PBEsol, whose conduction band lies too low. So three distorted starting structures were relaxed again at a k-point where that band lies 0.25 eV higher. None gave a settled structure with those electrons localised in the gap. A DX centre isn't ruled out.", "These further numbers aren't settled. A state at a charge of 0 isn't counted, since some of the charge is in a band. If it is counted, then by HSE06's own states, at +1 and 0, (+1/0) lies 0.05 eV inside the conduction band. The energy of so spread an electron depends on the cell. At its one k-point, the perfect crystal's lowest empty level lies 0.29 eV above the conduction-band bottom, and the electron gains up to 0.07 eV by exchange with itself.", "A shallow level's depth isn't the hybrid's own, since the model takes its mass and permittivity from the study in r²SCAN. HSE06 often makes so wide a gap too narrow, by a few tenths of an eV or, in the widest, by over 2 eV, so levels may lie further from one edge or both than is given, and one just inside the true gap may be missed."]}, "run_times": {"this_property": ["Our DFT code, r²SCAN single point, 2 runs (2 atoms): 5 s (5×5×5 k-mesh) and 5 s (8×8×8 k-mesh) on 4 vCPUs (AMD EPYC).", "Our DFT code, r²SCAN single point with band energies, 4 runs (2 atoms): from 4 s (5×5×5 k-mesh, bands at 11 k-points) to 6 s (5×5×5 k-mesh, bands at 47 k-points) on 4 vCPUs (AMD EPYC), summing to 20 s.", "Our DFT code, HSE06 single point with band energies (2 atoms, 5×5×5 k-mesh, bands at 2 k-points): 10 s on 16 vCPUs (AMD EPYC).", "Our DFT code, r²SCAN DFPT Γ-point phonons, permittivity and Born charges with their ground state (2 atoms, 6×6×6 k-mesh, further k-points of its own for the field's response): 13 s on 4 vCPUs (AMD EPYC).", "pydefect, finite-size charge corrections, 9 runs: 2 to 3 s each on 4 vCPUs (AMD EPYC), summing to 25 s.", "Its runs, timed or not, include those on the perfect crystal, and the semilocal search for the defect's structures."]}}